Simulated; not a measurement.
{"formula": "Ni2TiIn", "space_group": "Fm-3m", "property": "relaxed structure and ground state", "method": {"name": "rVV10", "program": "VASP 6.6.1", "in_general": "The crystal is relaxed with density functional theory in VASP, a plane-wave PAW code, using rVV10, a nonlocal van der Waals functional, with spin. DFT starts from a learned potential's guess (PET-MAD or PET-OMat) where that lies near the starting structure, and from the starting structure too where the guess goes far. A few collinear magnetic orders are tried wherever a moment survives, and the relaxation keeps the starting symmetry unless such an order lowers it. All this is at 0 K, for perfectly ordered crystals, without zero-point energy, spin–orbit coupling or a Hubbard U. VASP gives the energies, forces and stresses, and our own optimiser moves the atoms and the cell, with the stress corrected for the finite cutoff."}, "values": {"volume_Å3_per_atom": 14.56, "density_g_per_cm3": 7.99, "formation_energy_eV_per_atom": -0.317, "band_gap_eV": 0.0, "magnetic_order": "none"}, "structure": {"cell": {"a": 6.153}, "sites": [["Ni", "8c", 0.25, 0.25, 0.25], ["Ti", "4a", 0, 0, 0], ["In", "4b", 0.5, 0.5, 0.5]], "relaxed_in": "rVV10", "starting_structure": "a calculated one from the Materials Project", "before_relaxation": {"space_group": "Fm-3m", "cell": {"a": 6.126}, "sites": [["Ni", "8c", 0.25, 0.25, 0.25], ["Ti", "4a", 0, 0, 0], ["In", "4b", 0.5, 0.5, 0.5]]}}, "notes_on_the_results": {"notes": ["Relaxed Ni₂TiIn: space group Fm-3m, 4 atoms in the primitive cell, 14.56 Å³ per atom, 7.99 g/cm³", "Neighbours: Ni has 4 In at 2.66 Å, 4 Ti at 2.66 Å and 6 Ni at 3.08 Å. Ti has 8 Ni at 2.66 Å and 6 In at 3.08 Å. In has 8 Ni at 2.66 Å and 6 Ti at 3.08 Å.", "Formation energy: −0.317 eV per atom, from ferromagnetic fcc Ni (space group Fm-3m), hcp Ti (space group P6_3/mmc) and fcc In (space group Fm-3m, not its usual form).", "Magnetism: no moments. No lower state came from starting with parallel or opposed spins.", "Band gap (rVV10): none, so it is a metal. The density of states at the Fermi level, averaged over about 0.1 eV, is 0.97 per eV per atom."]}, "run_times": {"this_calculation": ["VASP, rVV10 single point, 13 runs (light settings): from 19 s (4 atoms, 432 k-points) to 3.1 min (8 atoms, 256 k-points, spin-polarised) on 16 vCPUs, summing to 18 min.", "The learned potential PET-OMat, finite-difference Hessian to precondition DFT's relaxation, 2 runs (4 atoms): 8 to 9 s each on 4 vCPUs (Intel Xeon).", "VASP, rVV10 relaxation, 2 runs (4 atoms, 3 steps): 1.8 min (7×7×7 k-mesh) and 3.5 min (12×12×12 k-mesh) on 16 vCPUs (Intel Xeon).", "VASP, rVV10 single point with band energies (4 atoms, 9×9×9 k-mesh, bands at 72 k-points): 64 s on 16 vCPUs (Intel Xeon).", "Together these used 6.4 vCPU-hours."]}}